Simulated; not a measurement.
{"formula": "Zr6ON2", "space_group": "Pnnm", "property": "electron–phonon coupling and superconductivity", "method": {"name": "Harmonic phonons and their coupling to the electrons by linear response in r²SCAN, without spin–orbit coupling, and then the isotropic Eliashberg equations, with an assumed μ* of 0.13, the conventional value (arXiv:cond-mat/9604124), which we take at the phonons' root mean square energy", "program": "dft", "known_error": "In our tests on 39 superconductors it gave 0.3 to 5.5 times the measured transition temperature, and typically 1.3 times, on 20 its λ was typically 1.5 times the value inferred from experiment, and a few metals that hardly superconduct, or don't, got transitions of up to 12 K."}, "notes": ["The mesh of phonons stands for a supercell 11 Å wide. The electrons' smearing of 0.4 eV, with which the phonons were calculated, can hide a weak charge-density wave. For the sums over the Fermi surface, the phonons and their coupling were interpolated onto a much denser mesh.", "Our own script gets the gap at 0 K, which is Δ and not 2Δ, from the isotropic transition by Mitrović's fit, the coherence length from that gap, and the penetration depth from λ and the plasma energy, as means over directions for a crystal without defects."], "values": {"electron_phonon_coupling_lambda": 0.62, "lambda_by_the_element_that_moves": {"Zr": 0.5, "O": 0.05, "N": 0.08}, "three_lowest_branches_share_of_lambda_percent": 8, "most_strongly_coupled_share_of_the_zone_that_gives_half_of_lambda_percent": 45, "superconducting_temperature_K": 4.5, "superconducting_temperature_at_other_mu_star_K": {"0.10": 6.5, "0.16": 2.9}, "superconducting_temperature_anisotropic_K": 5.0, "superconducting_temperature_by_mcmillans_formula_K": 5.0, "superconducting_temperature_by_allen_and_dynes_formula_K": 5.1, "superconducting_gap_meV": 0.69, "gap_spread_percent": 48, "london_penetration_depth_nm": 110, "coherence_length_nm": 40, "sommerfeld_coefficient_with_phonon_enhancement_mJ_per_K2_per_mol_of_formula_units": 23, "states_of_both_spins_at_fermi_level_per_eV_per_atom": 0.67, "plasma_energy_eV": 2.3, "root_mean_square_fermi_speed_1e6_m_per_s": 0.22, "coupling_weighted_logarithmic_mean_phonon_energy_meV": 23, "coupling_weighted_root_mean_square_phonon_energy_meV": 29, "lambda_times_mean_square_phonon_energy_meV2": 540, "phonon_energy_below_which_half_of_lambda_lies_meV": 21, "highest_phonon_energy_meV": 61}, "structure": {"cell": {"a": 5.198, "b": 5.662, "c": 9.851}, "sites": [["Zr", "4g", 0.2396, 0.3345, 0], ["Zr", "8h", 0.2515, 0.8352, 0.17], ["O", "2a", 0, 0, 0], ["N", "4f", 0, 0.5, 0.1643]], "relaxed_in": "r²SCAN", "starting_structure": "a calculated one from the Alexandria database"}, "ground_state": {"method": "r²SCAN", "program": "dft", "energy_above_hull_meV_per_atom": 35, "magnetic_order": "none"}, "notes_on_the_results": {"notes": ["The anisotropic transition temperature is from equations that let the gap vary over the Fermi surface, and follow the density of states away from the Fermi level. At a quarter of that temperature, the middle 90% of the states at the Fermi level have gaps of 0.59 to 0.95 meV, a spread of 48% of their mean.", "With an eighth of the points on the mesh for the Fermi surface, λ comes out within 1%, and the transition within 0.1 K. The density of states on the mesh for the Fermi surface is 6% below the converged one, so λ is probably about as much too low. The figure that is given for the states at the Fermi level is the converged one, and not the mesh's. There were 2 runs, in which the phonons' mesh, the k-points and the Fermi surface's mesh stood for supercells of the following widths. At 11, 34 and 91 Å, the Fermi surface wasn't well resolved, and λ was 0.62. The run at 11, 34 and 136 Å gave this result. The phonons' own mesh wasn't refined. At q = (0, 0, 0.5), q = (0, 0.5, 0), q = (0, 0.5, 0.5), q = (0.5, 0, 0.5), q = (0.5, 0.5, 0) and q = (0.5, 0.5, 0.5) in the reciprocal axes of the cell that is given, where a distortion would double the primitive cell, the phonons are merely interpolated, so an instability there could be missed."]}, "run_times": {"this_property": ["r²SCAN single point (18 atoms, 36 k-points): 19 s on 4 vCPUs (Intel Xeon Platinum 8259CL).", "r²SCAN single point (18 atoms, 320 k-points): 15 s on 16 vCPUs (AMD EPYC).", "r²SCAN relaxation (18 atoms, 144 k-points, 2 steps): 33 s on 4 vCPUs (AMD EPYC).", "r²SCAN DFPT electron–phonon coupling with its ground state, Boltzmann resistivity and Eliashberg equations, 2 runs (18 atoms, 108 k-points, 4-point q-mesh): 3.0 h (6,912-point fine k- and q-mesh) and 3.9 h (2,048-point fine k- and q-mesh) on 60 vCPUs.", "Together these used 412 vCPU-hours."]}}